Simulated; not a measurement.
{"formula": "Tb3MnB7", "space_group": "Cmcm", "property": "magnetic ground state among collinear orders", "method": {"name": "r²SCAN", "program": "our DFT code", "known_error": "On metals of V to Ni other than oxides and halides in our tests, it told rightly whether a magnet has a net moment or is an antiferromagnet in 82 of 96, made strong magnets' net moments 14% too large on average, and gave moments to 13 of 22 that have no magnetic order. Its competing phases and elements may have used one too. Put on one zero, their energies agreed within 0.13 meV per atom in nine of ten, but about one magnetic run in fifty ended in another state."}, "notes": ["The moments are spins alone, and a site's is that within a sphere whose radius is about 0.4 of its atom's shortest bond.", "A label such as Tb2 counts that element's sites, in the structure's order.", "Tb is calculated as trivalent, with its 4f electrons held in the core, so their moment and levels are left out. Its PAW file is pslibrary's, regenerated with an added f projector that was set by agreement with VASP.", "r²SCAN can give a metal moments that are too large, or that the real one lacks, and can choose the wrong order."], "caution": "Some of these results are doubtful; see the notes after them.", "structure": {"cell": {"a": 3.429, "b": 15.842, "c": 9.376}, "sites": [["Tb", "4c", 0, 0.2436, 0.25], ["Tb", "8f", 0, 0.1053, 0.5605], ["Mn", "4c", 0, 0.0547, 0.25], ["B", "4c", 0, 0.4608, 0.25], ["B", "8f", 0, 0.2725, 0.5333], ["B", "8f", 0, 0.3691, 0.6522], ["B", "8f", 0, 0.478, 0.5982]], "relaxed_in": "r²SCAN", "starting_structure": "a calculated one from the Materials Project"}, "values": {"magnetic_order_without_4f_moments": "antiferromagnetic", "kind_of_order_is_decided_in_this_method": false, "net_moment_without_4f_moments_μB_per_formula_unit": 0.0, "site_moments_without_4f_moments_μB": {"Tb2": [0.07, -0.07], "Mn": [1.73, -1.73]}, "list_of_orders": [{"order": "the ground state's order (spins opposed in none of the Mn–Mn pairs at 3.42 Å, none at 5.00 Å and all at 7.96 Å)", "energy_meV_per_magnetic_atom": -2.5}, {"order": "parallel spins", "energy_meV_per_magnetic_atom": 0}, {"order": "spins opposed in none of the Mn–Mn pairs at 3.42 Å, all at 5.00 Å and all at 7.96 Å", "energy_meV_per_magnetic_atom": 8.5}, {"order": "spins opposed in none of the Mn–Mn pairs at 3.42 Å, half at 5.00 Å and half at 7.96 Å", "energy_meV_per_magnetic_atom": 10.3}, {"order": "spins opposed in all of the Mn–Mn pairs at 3.42 Å, none at 5.00 Å and half at 7.96 Å (1.4 μB on Mn)", "energy_meV_per_magnetic_atom": 110}]}, "ground_state": {"method": "r²SCAN", "program": "our DFT code", "energy_above_hull_meV_per_atom": 0}, "notes_on_the_results": {"notes": ["By their coarse meshes of k-points, the list's energies can be several meV off.", "The magnetic order is undecided, since the lowest states are too close to rank with confidence. One of them has a net moment of 1.4 μB per formula unit, and the values are for another. Spins are parallel out to 6.86 Å, and opposed in all of the Mn–Mn pairs at 7.95 Å and in all at 8.10 Å. The spins form (010) layers 1.7 to 6.2 Å apart, two up and two down.", "This is the lowest state found from 16 collinear starts. The list's distances and energies, per Mn, are from rougher runs with fewer k-points, on the structure relaxed from parallel spins. With the two compared states relaxed and with the full k-points, this state lies 3.1 meV per Mn below parallel spins. The list leaves out further states, from +15.5 up."]}}